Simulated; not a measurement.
{"formula": "Li2CeCoO4", "space_group": "I-42m", "property": "electric field gradients and quadrupole couplings", "method": {"name": "r²SCAN+U (U = 1 eV on Ce and 2.3 eV on Co)", "program": "dft", "known_error": "In our tests on 74 crystals, none a known magnet or with a U, 83 quadrupole couplings lay typically 10% from the measured ones, but small ones can be far off, and in four salts with nearly degenerate d orbitals Fe's Mössbauer splittings were mostly 1.6 to 3 times too large."}, "notes": ["The gradients are for atoms at rest. Vzz is the tensor's principal value of largest size. A coupling is the size of eQVzz/h, for the isotope's tabulated quadrupole moment Q (Stone, IAEA, INDC(NDS)-0833, 2021).", "Spin–orbit coupling is left out, which can move the gradients at and beside Ce. In our tests it moved some heavy elements' by next to nothing, and Bi's in Bi₂Se₃ by over half.", "The gradients are those of the magnetic state, whose order, uneven filling of the orbitals or slight distortion can give a site a gradient or an asymmetry that the structure's symmetry forbids. Where it makes a site's atoms differ, the largest is given. An NQR line leaves out the hyperfine field of that order, which would split it.", "The remaining notes are on the crystal's structure and ground state.", "In our tests on oxides, the gap in r²SCAN with a U missed measured ones by 0.5 eV on average, and was about as often too wide as too narrow.", "r²SCAN+U can choose the wrong magnetic order, or give one to a crystal that really has none."], "caution": "Some of these results are doubtful; see the notes after them.", "values": {"sites": {"Li": {"Vzz_1e21_V_per_m2": 0.3, "asymmetry": 0.0, "isotope": "7Li", "quadrupole_coupling_size_MHz": 0.292, "highest_NQR_line_MHz": 0.146}, "Ce": {"Vzz_1e21_V_per_m2": null}, "Co": {"Vzz_1e21_V_per_m2": 6.66, "asymmetry": 0.0, "Vzz_axis": "along c", "isotope": "59Co", "quadrupole_coupling_size_MHz": 67.7, "highest_NQR_line_MHz": 14.5}, "O": {"Vzz_1e21_V_per_m2": 2.31, "asymmetry": 0.85, "isotope": "17O", "quadrupole_coupling_size_MHz": 1.43, "highest_NQR_line_MHz": 0.387}}}, "structure": {"cell": {"a": 5.212, "c": 6.451}, "sites": [["Li", "4d", 0, 0.5, 0.25], ["Ce", "2a", 0, 0, 0], ["Co", "2b", 0, 0, 0.5], ["O", "8i", 0.2327, 0.2327, 0.349]], "relaxed_in": "r²SCAN+U (U = 1 eV on Ce and 2.3 eV on Co)", "starting_structure": "a calculated one from the Alexandria database"}, "ground_state": {"method": "r²SCAN+U", "program": "dft", "energy_above_hull_meV_per_atom": 82, "magnetic_order": "antiferromagnetic"}, "notes_on_the_results": {"notes": ["In 10²¹ V/m², Vzz comes out as +17.8 (asymmetry 0.00) at Ce. That isn't given as a value, since the f shell may be partly filled, and this calculation can't be relied on for which of its orbitals are filled.", "By Löwdin's projections, Co's d orbitals hold 7.23 electrons, and dxy + dx²−y² − (dxz + dyz)/2 − dz² is +0.06, with z along the axis of Vzz. These counts move charge from anions to cations, so they compare only between sites with like neighbours, and to about 0.03 electron. A positive imbalance makes Vzz more positive, but uneven p orbitals, which aren't counted, often outweigh it.", "Where the asymmetry is near 1, Vzz's sign and axis say little.", "The remaining notes are on the crystal's structure and ground state.", "The lowest calculated mixture of competing phases rests on the fitted energy of Co, with which that metal's compounds are usually off by 0.1 eV for each of its atoms, and seldom by over 0.3. Alloys and other metal-rich compounds of Co are left out in r²SCAN+U, and one of them might lower the mixture.", "The electrons with a U may settle in several states, and this is the lowest that a search found in this cell."]}, "run_times": {"this_property": ["r²SCAN+U single point with electric field gradients (16 atoms, 216 k-points, spin-polarised): 45 s on 4 vCPUs (Intel Xeon).", "r²SCAN+U single point (16 atoms, 216 k-points, spin-polarised): 49 s on 4 vCPUs (Intel Xeon).", "Together these used 6.3 vCPU-minutes."]}}